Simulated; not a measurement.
{"material": "YGa₂ on Ge(001)", "family": "metallic compounds on silicon and germanium", "design": {"semiconductor": "Ge", "face": "(001)", "contact": "YGa2"}, "name": "YGa₂ on Ge(001)", "semiconductor": "Ge", "semiconductor_face": "(001)", "contact": "YGa2", "contact_structure": "relaxed from COD 1523117", "contact_space_group": "P6/mmm", "spin": "none, so any magnetic order is left out", "terminating_element": null, "segregated_element": null, "method": "Periodic cells of alternating semiconductor and contact, each with two interfaces and its own orientation of the contact, which takes the strain. The learned potential PET-MAD chose each cell's endings and arrangement. Our DFT code then relaxed all but the semiconductor's middle in r²SCAN (PAW, 480 eV). A barrier joins r²SCAN's Fermi level to the bulk's HSE06 band edges through the electrostatic potential in that middle, with spin–orbit coupling in the valence edge. It and the interface energy are means of the cell's two interfaces. The interface energy is against the bulk semiconductor and the strained contact, whose strain energy is the learned potential's, at the chemical potentials given, which are in the middle of any range that is left free, and against the pure element for any added atoms. That with no reservoir has each cell at the potentials that favour it least, of those that the two crystals allow. A relaxation has settled once its forces are under 0.12 eV/Å and the next step promises under 0.03 eV, or once they are under 0.35 eV/Å and two steps have gained under 0.03 eV.", "check_against_measurements": {"summary": "This method failed its comparison with measurements on such contacts. Against published barriers of 12 compound contacts on Si and Ge, half of them sputtered nitrides and most with one reading, it was 0.30 eV off (root mean square). The difference between two contacts was 0.36 eV off, which is worse than the 0.26 eV of predicting none, and had the right sign in only 7 of 18 pairs that differ by 0.2 eV or more. Three of the nitrides, including the worst miss, had an amorphous layer at the interface, which the calculation lacks, but it fails without them too. SiGe and interface energies are unchecked. So these values are this method's, and aren't known to be a real contact's.", "properties": {}}, "known_limit": "In the comparison with measurements, six of the seven contacts on Ge whose electron barriers were calculated under 0.35 eV measure 0.49 to 0.60 eV. So a low calculated electron barrier on Ge, or a high one for holes, is probably not a real contact's.", "notes": ["every interface is clean and at 0 K; the search lets the outer 3 to 4 Å of each crystal mix, which for a reactive metal can take up most or all of the contact, as that may be only 11 Å thick", "the search is short and can miss the lowest arrangement, and the barriers have no image lowering or band bending", "the k-mesh is shifted to leave out the zone's centre, so states at a band's very edge aren't sampled; a negative barrier means that the Fermi level lies in the band, and its size is rough", "VASP supplied the band edges' small steps from the k-mesh to the true extrema, and the spin–orbit shift"], "caution": "Some of these results are doubtful; see the notes after them.", "electron_barrier_eV": 0.35, "hole_barrier_eV": 0.31, "hse06_band_gap_eV": 0.65, "interface_energy_J_per_m2": 0.32, "interface_energy_with_no_reservoir_J_per_m2": 1.0, "values_are": "means over the cells", "cells_without_a_result": 0, "barrier_standard_error_eV": 0.24, "barrier_standard_error_is": "from these cells' scatter", "chemical_potentials_against_the_elements_eV": {"Ge": 0.0, "Y": -1.18, "Ga": -0.59}, "cells": [{"contact_face": "(10-10)", "contact_strains_percent": [-3.0, -3.9], "area_angstrom2": 64.4, "formula": "Ga24Ge60Y16", "electron_barrier_eV": 0.11, "hole_barrier_eV": 0.55, "interface_energy_J_per_m2": 0.22, "k_mesh": [4, 4, 1], "largest_force_eV_per_angstrom": 0.111, "relaxation_settled": true, "thickest_mixed_layer_angstrom": 0.0, "contact_atoms": 40, "contact_atoms_over_3.6_angstrom_from_the_semiconductors": 24, "structure_from_the_learned_potential": {"lattice_angstrom": [[8.027, 0.0, 0.0], [0.0, 8.027, 0.0], [-2.5, -3.667, 33.477]], "species": ["Ga", "Ga", "Ga", "Ga", "Ga", "Ga", "Ga", "Ga", "Y", "Y", "Y", "Y", "Ge", "Ge", "Ge", "Ge", "Ge", "Ge", "Ge", "Ge", "Ge", "Ge", "Ge", "Ge", "Ge", "Ge", "Ge", "Ge", "Ge", "Ge", "Ge", "Ge", "Ge", "Ge", "Ge", "Ge", "Ge", "Ge", "Ge", "Ge", "Ge", "Ge", "Ge", "Ge", "Ge", "Ge", "Ge", "Ge", "Ge", "Ge", "Ge", "Ge", "Ge", "Ge", "Ge", "Ge", "Ge", "Ge", "Ge", "Ge", "Ge", "Ge", "Ge", "Ge", "Ge", "Ge", "Ge", "Ge", "Ge", "Ge", "Ge", "Ge", "Y", "Y", "Y", "Y", "Ga", "Ga", "Ga", "Ga", "Ga", "Ga", "Ga", "Ga", "Y", "Y", "Y", "Y", "Ga", "Ga", "Ga", "Ga", "Ga", "Ga", "Ga", "Ga", "Y", "Y", "Y", "Y"], "cartesian_positions_angstrom": [[2.638, 3.999, -13.667], [6.652, 3.999, -13.667], [2.637, 8.012, -13.667], [6.651, 8.012, -13.666], [2.206, 6.006, -12.432], [2.207, 1.993, -12.433], [6.219, 6.006, -12.433], [6.221, 1.993, -12.433], [0.449, 4.003, -11.261], [0.449, 8.016, -11.262], [4.462, 4.002, -11.262], [4.462, 8.016, -11.262], [2.646, 6.017, -9.986], [2.645, 2.004, -9.986], [6.658, 2.004, -9.986], [6.658, 6.018, -9.986], [6.072, 8.026, -8.598], [2.059, 4.013, -8.598], [2.059, 8.026, -8.598], [6.072, 4.013, -8.598], [8.057, 4.016, -7.128], [4.044, 0.004, -7.128], [4.044, 4.016, -7.128], [8.057, 8.03, -7.128], [4.016, 6.023, -5.69], [4.016, 2.009, -5.689], [0.002, 6.023, -5.69], [0.002, 2.01, -5.689], [6.02, 2.007, -4.257], [6.02, 6.02, -4.257], [2.007, 2.007, -4.257], [2.007, 6.02, -4.257], [6.02, 4.013, -2.838], [6.02, 8.027, -2.838], [2.007, 4.013, -2.838], [2.007, 8.027, -2.838], [0.0, 0.0, -1.419], [0.0, 4.013, -1.419], [4.013, 0.0, -1.419], [4.013, 4.013, -1.419], [0.0, 2.007, 0.0], [0.0, 6.02, 0.0], [4.013, 2.007, 0.0], [4.013, 6.02, 0.0], [2.007, 6.02, 1.419], [2.007, 2.007, 1.419], [6.02, 6.02, 1.419], [6.02, 2.007, 1.419], [2.007, 8.027, 2.838], [2.007, 4.013, 2.838], [6.02, 8.027, 2.838], [6.02, 4.013, 2.838], [4.013, 4.013, 4.257], [4.013, 0.0, 4.257], [8.027, 4.013, 4.257], [8.027, 0.0, 4.257], [4.013, 6.02, 5.69], [4.013, 2.007, 5.69], [8.026, 6.021, 5.689], [8.026, 2.007, 5.689], [6.019, 6.041, 7.128], [2.004, 6.041, 7.128], [2.005, 2.028, 7.128], [6.019, 2.028, 7.128], [1.996, 4.052, 8.596], [6.008, 4.052, 8.596], [1.996, 8.065, 8.596], [6.008, 8.065, 8.596], [3.999, 4.595, 9.988], [8.013, 4.594, 9.988], [8.013, 0.581, 9.988], [3.999, 0.581, 9.988], [6.001, 2.421, 11.293], [1.987, 2.421, 11.293], [1.987, 6.435, 11.293], [6.001, 6.435, 11.294], [3.988, 4.335, 12.437], [8.001, 4.335, 12.437], [8.001, 0.322, 12.436], [3.988, 0.322, 12.437], [3.987, 2.329, 13.715], [3.987, 6.342, 13.716], [8.0, 2.329, 13.715], [8.0, 6.342, 13.715], [6.008, 0.328, 14.893], [6.008, 4.341, 14.893], [1.995, 0.328, 14.893], [1.995, 4.341, 14.893], [8.098, 6.351, 16.131], [8.097, 2.337, 16.13], [4.085, 6.351, 16.131], [4.085, 2.337, 16.131], [7.867, 0.33, 17.386], [7.869, 4.344, 17.386], [3.853, 0.33, 17.387], [3.855, 4.344, 17.386], [5.983, 2.337, 18.587], [5.983, 6.349, 18.588], [1.97, 2.337, 18.588], [1.969, 6.349, 18.588]]}, "structure_relaxed_in_r2scan": {"lattice_angstrom": [[8.027, 0.0, 0.0], [0.0, 8.027, 0.0], [-2.347, -3.778, 33.493]], "species": ["Ga", "Ga", "Ga", "Ga", "Ga", "Ga", "Ga", "Ga", "Y", "Y", "Y", "Y", "Ge", "Ge", "Ge", "Ge", "Ge", "Ge", "Ge", "Ge", "Ge", "Ge", "Ge", "Ge", "Ge", "Ge", "Ge", "Ge", "Ge", "Ge", "Ge", "Ge", "Ge", "Ge", "Ge", "Ge", "Ge", "Ge", "Ge", "Ge", "Ge", "Ge", "Ge", "Ge", "Ge", "Ge", "Ge", "Ge", "Ge", "Ge", "Ge", "Ge", "Ge", "Ge", "Ge", "Ge", "Ge", "Ge", "Ge", "Ge", "Ge", "Ge", "Ge", "Ge", "Ge", "Ge", "Ge", "Ge", "Ge", "Ge", "Ge", "Ge", "Y", "Y", "Y", "Y", "Ga", "Ga", "Ga", "Ga", "Ga", "Ga", "Ga", "Ga", "Y", "Y", "Y", "Y", "Ga", "Ga", "Ga", "Ga", "Ga", "Ga", "Ga", "Ga", "Y", "Y", "Y", "Y"], "cartesian_positions_angstrom": [[2.361, 4.035, -13.726], [6.375, 4.035, -13.726], [2.361, 8.048, -13.726], [6.375, 8.048, -13.726], [2.225, 6.042, -12.468], [2.226, 2.028, -12.468], [6.238, 6.042, -12.468], [6.239, 2.028, -12.468], [0.335, 4.031, -11.312], [0.335, 8.045, -11.312], [4.349, 4.031, -11.312], [4.349, 8.045, -11.312], [2.468, 6.033, -10.008], [2.467, 2.02, -10.008], [6.48, 2.02, -10.008], [6.481, 6.033, -10.008], [6.028, 8.039, -8.588], [2.015, 4.026, -8.588], [2.015, 8.04, -8.588], [6.028, 4.026, -8.588], [8.02, 4.015, -7.132], [4.006, 0.003, -7.132], [4.006, 4.015, -7.132], [8.02, 8.03, -7.132], [4.012, 6.021, -5.695], [4.012, 2.008, -5.694], [-0.002, 6.021, -5.695], [-0.001, 2.008, -5.694], [6.02, 2.007, -4.257], [6.02, 6.02, -4.257], [2.007, 2.007, -4.257], [2.007, 6.02, -4.257], [6.02, 4.013, -2.838], [6.02, 8.027, -2.838], [2.007, 4.013, -2.838], [2.007, 8.027, -2.838], [0.0, 0.0, -1.419], [0.0, 4.013, -1.419], [4.013, 0.0, -1.419], [4.013, 4.013, -1.419], [0.0, 2.007, 0.0], [0.0, 6.02, 0.0], [4.013, 2.007, 0.0], [4.013, 6.02, 0.0], [2.007, 6.02, 1.419], [2.007, 2.007, 1.419], [6.02, 6.02, 1.419], [6.02, 2.007, 1.419], [2.007, 8.027, 2.838], [2.007, 4.013, 2.838], [6.02, 8.027, 2.838], [6.02, 4.013, 2.838], [4.013, 4.013, 4.257], [4.013, 0.0, 4.257], [8.027, 4.013, 4.257], [8.027, 0.0, 4.257], [4.012, 6.02, 5.688], [4.012, 2.007, 5.688], [8.026, 6.021, 5.686], [8.026, 2.007, 5.686], [6.02, 5.997, 7.123], [2.004, 5.997, 7.123], [2.004, 1.983, 7.123], [6.02, 1.983, 7.123], [2.003, 4.006, 8.585], [6.016, 4.006, 8.585], [2.003, 8.019, 8.585], [6.016, 8.019, 8.585], [4.006, 4.554, 9.978], [8.019, 4.554, 9.978], [8.019, 0.541, 9.978], [4.006, 0.541, 9.978], [5.994, 2.358, 11.301], [1.98, 2.358, 11.301], [1.98, 6.371, 11.301], [5.994, 6.371, 11.301], [3.961, 4.281, 12.413], [7.975, 4.281, 12.413], [7.974, 0.268, 12.413], [3.961, 0.268, 12.413], [4.018, 2.28, 13.693], [4.018, 6.293, 13.693], [8.031, 2.28, 13.693], [8.031, 6.293, 13.693], [6.003, 0.274, 14.871], [6.003, 4.287, 14.871], [1.99, 0.274, 14.871], [1.99, 4.287, 14.871], [8.018, 6.288, 16.106], [8.018, 2.275, 16.106], [4.005, 6.288, 16.106], [4.005, 2.275, 16.106], [7.972, 0.268, 17.357], [7.973, 4.281, 17.357], [3.959, 0.268, 17.357], [3.959, 4.281, 17.357], [5.99, 2.264, 18.572], [5.99, 6.277, 18.572], [1.976, 2.264, 18.572], [1.976, 6.277, 18.572]]}}, {"contact_face": "(10-10)", "contact_strains_percent": [-3.0, -3.9], "area_angstrom2": 80.5, "formula": "Ga29Ge71Y21", "electron_barrier_eV": 0.58, "hole_barrier_eV": 0.07, "interface_energy_J_per_m2": 0.42, "rough_electron_barriers_at_the_semiconductors_upper_and_lower_faces_from_the_field_in_its_middle_eV": [0.5, 0.67], "depth_of_the_deepest_atom_whose_bonding_differs_from_the_bulks_angstrom": 5.6, "k_mesh": [4, 4, 1], "largest_force_eV_per_angstrom": 0.052, "relaxation_settled": true, "thickest_mixed_layer_angstrom": 2.2, "contact_atoms": 50, "contact_atoms_over_3.6_angstrom_from_the_semiconductors": 28, "structure_from_the_learned_potential": {"lattice_angstrom": [[4.013, 8.027, 0.0], [-8.027, 4.013, 0.0], [-5.628, -2.158, 33.309]], "species": ["Ga", "Ga", "Ga", "Ga", "Ga", "Ga", "Ga", "Ga", "Ga", "Ge", "Y", "Y", "Y", "Y", "Y", "Ge", "Ge", "Ge", "Ge", "Ge", "Ge", "Ge", "Ge", "Ge", "Ge", "Ge", "Ge", "Ge", "Ge", "Ge", "Ge", "Ge", "Ge", "Ge", "Ge", "Ge", "Ge", "Ge", "Ge", "Ge", "Ge", "Ge", "Ge", "Ge", "Ge", "Ge", "Ge", "Ge", "Ge", "Ge", "Ge", "Ge", "Ge", "Ge", "Ge", "Ge", "Ge", "Ge", "Ge", "Ge", "Ge", "Ge", "Ge", "Ge", "Ge", "Ge", "Ge", "Ge", "Ge", "Ge", "Ge", "Ge", "Ge", "Ge", "Ge", "Ge", "Ge", "Ge", "Y", "Ge", "Ge", "Ge", "Ge", "Ge", "Ge", "Ge", "Y", "Y", "Y", "Y", "Y", "Ga", "Ga", "Ga", "Ga", "Ga", "Ga", "Ga", "Ga", "Ga", "Ga", "Y", "Y", "Y", "Y", "Y", "Ga", "Ga", "Ga", "Ga", "Ga", "Ga", "Ga", "Ga", "Ga", "Ga", "Y", "Y", "Y", "Y", "Y"], "cartesian_positions_angstrom": [[-4.158, 4.95, -13.694], [-0.921, 7.234, -13.678], [-1.704, 1.61, -13.661], [-3.423, 10.547, -13.646], [1.388, 4.114, -13.638], [-2.867, 3.332, -12.501], [-2.219, 8.814, -12.465], [-5.425, 6.516, -12.354], [3.522, 8.157, -12.169], [0.208, 5.684, -12.155], [-5.678, 3.643, -11.368], [-2.601, 6.094, -11.181], [-5.032, 9.388, -11.184], [0.64, 8.497, -11.197], [-0.15, 2.898, -11.152], [-2.953, 3.094, -10.091], [-2.252, 9.184, -10.072], [-5.313, 6.423, -9.868], [2.053, 7.362, -8.748], [-5.97, 4.145, -8.617], [2.05, 4.514, -8.455], [-2.033, 4.705, -8.449], [-2.007, 7.435, -8.39], [3.982, 8.013, -7.261], [0.122, 7.892, -7.19], [0.002, 4.063, -7.139], [-4.037, 4.101, -7.078], [-4.01, 8.034, -7.02], [0.022, 9.999, -5.763], [-4.041, 6.04, -5.607], [-3.975, 10.098, -5.688], [-0.03, 1.979, -5.756], [0.011, 6.005, -5.634], [2.007, 6.02, -4.257], [-2.007, 2.007, -4.257], [-2.007, 6.02, -4.257], [-2.007, 10.033, -4.257], [-6.02, 6.02, -4.257], [2.007, 8.027, -2.838], [-2.007, 4.013, -2.838], [-2.007, 8.027, -2.838], [-6.02, 4.013, -2.838], [-6.02, 8.027, -2.838], [-4.013, 8.027, -1.419], [0.0, 0.0, -1.419], [0.0, 4.013, -1.419], [0.0, 8.027, -1.419], [-4.013, 4.013, -1.419], [-4.013, 10.033, 0.0], [0.0, 2.007, 0.0], [0.0, 6.02, 0.0], [0.0, 10.033, 0.0], [-4.013, 6.02, 0.0], [-2.007, 6.02, 1.419], [-2.007, 10.033, 1.419], [-6.02, 6.02, 1.419], [2.007, 6.02, 1.419], [-2.007, 2.007, 1.419], [-2.007, 8.027, 2.838], [-6.02, 4.013, 2.838], [-6.02, 8.027, 2.838], [2.007, 8.027, 2.838], [-2.007, 4.013, 2.838], [0.0, 4.013, 4.257], [0.0, 8.027, 4.257], [-4.013, 4.013, 4.257], [-4.013, 8.027, 4.257], [0.0, 0.0, 4.257], [0.092, 5.981, 5.743], [-0.002, 10.014, 5.658], [-4.103, 6.063, 5.644], [-4.102, 9.926, 5.767], [-0.021, 2.091, 5.725], [-2.043, 6.083, 6.94], [-5.976, 6.457, 7.257], [-1.933, 9.9, 7.188], [-2.142, 1.896, 7.23], [1.928, 5.339, 7.415], [3.874, 8.002, 7.706], [-2.555, 4.074, 8.274], [-5.188, 4.068, 8.356], [-1.57, 7.883, 8.548], [2.153, 6.816, 9.688], [-6.707, 5.321, 9.88], [-3.632, 7.54, 9.851], [-0.819, 4.461, 9.935], [-1.446, 1.555, 10.8], [-2.946, 10.342, 10.867], [1.829, 3.976, 11.048], [-3.84, 4.81, 11.063], [-0.525, 7.122, 11.106], [-0.169, 9.966, 12.004], [2.356, 6.799, 12.209], [-6.754, 4.984, 12.311], [-3.248, 7.635, 12.255], [-1.167, 4.195, 12.3], [1.032, 8.402, 13.463], [-5.32, 3.487, 13.496], [0.275, 2.756, 13.53], [-4.578, 9.143, 13.529], [-2.176, 5.947, 13.561], [-4.993, 6.334, 14.713], [0.64, 5.543, 14.7], [-1.747, 8.744, 14.723], [3.843, 7.936, 14.762], [-2.593, 3.129, 14.758], [0.202, 2.709, 15.962], [-2.184, 5.929, 15.965], [-4.588, 9.139, 15.952], [1.031, 8.351, 15.922], [-5.408, 3.507, 15.931], [-6.565, 5.137, 17.208], [-0.947, 4.353, 17.23], [-3.363, 7.551, 17.218], [2.248, 6.76, 17.197], [-0.149, 9.972, 17.228], [-3.774, 4.739, 18.473], [1.852, 3.928, 18.457], [-0.566, 7.145, 18.431], [-2.964, 10.349, 18.41], [-1.381, 1.546, 18.441]]}, "structure_relaxed_in_r2scan": {"lattice_angstrom": [[4.013, 8.027, 0.0], [-8.027, 4.013, 0.0], [-5.62, -2.176, 33.299]], "species": ["Ga", "Ga", "Ga", "Ga", "Ga", "Ga", "Ga", "Ga", "Ga", "Ge", "Y", "Y", "Y", "Y", "Y", "Ge", "Ge", "Ge", "Ge", "Ge", "Ge", "Ge", "Ge", "Ge", "Ge", "Ge", "Ge", "Ge", "Ge", "Ge", "Ge", "Ge", "Ge", "Ge", "Ge", "Ge", "Ge", "Ge", "Ge", "Ge", "Ge", "Ge", "Ge", "Ge", "Ge", "Ge", "Ge", "Ge", "Ge", "Ge", "Ge", "Ge", "Ge", "Ge", "Ge", "Ge", "Ge", "Ge", "Ge", "Ge", "Ge", "Ge", "Ge", "Ge", "Ge", "Ge", "Ge", "Ge", "Ge", "Ge", "Ge", "Ge", "Ge", "Ge", "Ge", "Ge", "Ge", "Ge", "Y", "Ge", "Ge", "Ge", "Ge", "Ge", "Ge", "Ge", "Y", "Y", "Y", "Y", "Y", "Ga", "Ga", "Ga", "Ga", "Ga", "Ga", "Ga", "Ga", "Ga", "Ga", "Y", "Y", "Y", "Y", "Y", "Ga", "Ga", "Ga", "Ga", "Ga", "Ga", "Ga", "Ga", "Ga", "Ga", "Y", "Y", "Y", "Y", "Y"], "cartesian_positions_angstrom": [[-4.185, 4.96, -13.675], [-0.916, 7.281, -13.694], [-1.712, 1.653, -13.681], [-3.441, 10.549, -13.648], [1.388, 4.12, -13.642], [-2.878, 3.353, -12.49], [-2.245, 8.817, -12.479], [-5.386, 6.574, -12.34], [3.515, 8.192, -12.22], [0.214, 5.71, -12.199], [-5.72, 3.656, -11.352], [-2.595, 6.099, -11.168], [-5.05, 9.465, -11.159], [0.651, 8.512, -11.214], [-0.161, 2.913, -11.184], [-3.011, 3.105, -10.082], [-2.248, 9.113, -10.094], [-5.297, 6.417, -9.848], [2.055, 7.332, -8.737], [-5.964, 4.116, -8.593], [2.051, 4.473, -8.442], [-2.027, 4.691, -8.446], [-2.014, 7.419, -8.355], [3.988, 7.987, -7.235], [0.126, 7.893, -7.182], [0.001, 4.051, -7.124], [-4.032, 4.106, -7.058], [-4.012, 8.017, -7.001], [0.025, 9.999, -5.752], [-4.041, 6.035, -5.589], [-3.979, 10.075, -5.671], [-0.036, 1.968, -5.744], [0.011, 6.002, -5.632], [2.007, 6.02, -4.257], [-2.007, 2.007, -4.257], [-2.007, 6.02, -4.257], [-2.007, 10.033, -4.257], [-6.02, 6.02, -4.257], [2.007, 8.027, -2.838], [-2.007, 4.013, -2.838], [-2.007, 8.027, -2.838], [-6.02, 4.013, -2.838], [-6.02, 8.027, -2.838], [-4.013, 8.027, -1.419], [0.0, 0.0, -1.419], [0.0, 4.013, -1.419], [0.0, 8.027, -1.419], [-4.013, 4.013, -1.419], [-4.013, 10.033, 0.0], [0.0, 2.007, 0.0], [0.0, 6.02, 0.0], [0.0, 10.033, 0.0], [-4.013, 6.02, 0.0], [-2.007, 6.02, 1.419], [-2.007, 10.033, 1.419], [-6.02, 6.02, 1.419], [2.007, 6.02, 1.419], [-2.007, 2.007, 1.419], [-2.007, 8.027, 2.838], [-6.02, 4.013, 2.838], [-6.02, 8.027, 2.838], [2.007, 8.027, 2.838], [-2.007, 4.013, 2.838], [0.0, 4.013, 4.257], [0.0, 8.027, 4.257], [-4.013, 4.013, 4.257], [-4.013, 8.027, 4.257], [0.0, 0.0, 4.257], [0.108, 5.995, 5.73], [0.012, 10.014, 5.657], [-4.088, 6.052, 5.632], [-4.116, 9.945, 5.752], [-0.027, 2.076, 5.704], [-2.034, 6.085, 6.926], [-5.978, 6.4, 7.229], [-1.937, 9.902, 7.165], [-2.128, 1.892, 7.222], [1.927, 5.329, 7.42], [3.879, 7.997, 7.702], [-2.528, 4.076, 8.251], [-5.186, 4.022, 8.347], [-1.564, 7.885, 8.536], [2.176, 6.807, 9.748], [-6.668, 5.324, 9.867], [-3.627, 7.578, 9.854], [-0.828, 4.453, 9.948], [-1.394, 1.536, 10.844], [-2.96, 10.355, 10.898], [1.837, 3.971, 11.043], [-3.809, 4.8, 11.033], [-0.526, 7.136, 11.105], [-0.159, 9.974, 12.013], [2.341, 6.811, 12.239], [-6.672, 5.048, 12.312], [-3.283, 7.62, 12.274], [-1.147, 4.204, 12.319], [1.021, 8.405, 13.476], [-5.314, 3.488, 13.497], [0.289, 2.767, 13.538], [-4.609, 9.144, 13.536], [-2.174, 5.948, 13.566], [-4.987, 6.342, 14.734], [0.625, 5.554, 14.735], [-1.755, 8.751, 14.749], [3.848, 7.942, 14.766], [-2.582, 3.138, 14.776], [0.2, 2.706, 15.953], [-2.188, 5.924, 15.961], [-4.586, 9.156, 15.946], [1.028, 8.351, 15.924], [-5.394, 3.517, 15.927], [-6.547, 5.152, 17.2], [-0.922, 4.366, 17.233], [-3.376, 7.55, 17.206], [2.246, 6.761, 17.214], [-0.137, 9.984, 17.232], [-3.775, 4.744, 18.457], [1.855, 3.94, 18.441], [-0.568, 7.156, 18.388], [-2.96, 10.356, 18.388], [-1.369, 1.545, 18.384]]}}], "notes_on_the_results": {"notes": ["at electron barriers under 0.28 eV the Fermi level is inside r²SCAN's own conduction band, whose electrons may hold the barrier up", "at hole barriers under 0.02 eV the Fermi level is inside r²SCAN's own valence band, whose holes may hold the barrier up", "in 1 of its 2 cells the two crystals have mixed, so the interface isn't abrupt: the barrier there is that of the mixed layer found, and not of the contact's own crystal and face, and the interface energy includes the heat of that reaction, as far as this thin cell and short search let it go", "the search could add or remove atoms at the chemical potentials given, as if from a reservoir, and the interface energy includes what that gained; had the two crystals been their only source, with pure elements left over, the same cells would give 1.00 J/m², or less if those elements reacted in turn"]}, "run_times": ["structure search with the learned potential PET-MAD, 2 runs (100 to 121 atoms): 390 to 506 s each on 16 vCPUs (AMD EPYC, Intel Xeon).", "r²SCAN relaxation in our DFT code, 2 runs (100 to 121 atoms): 170 to 186 s each on 16 vCPUs (AMD EPYC).", "r²SCAN single point in our DFT code (100 atoms): 555 s on 16 vCPUs (Intel Xeon).", "r²SCAN single point in our DFT code (121 atoms): 161 s on 16 vCPUs (AMD EPYC)."]}